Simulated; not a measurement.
{"formula": "Ca2Si5N8", "space_group": "Cc", "property": "elastic stiffness", "method": {"name": "r²SCAN, from the stresses under strains of about 1% with the atoms relaxed, at 0 K", "program": "dft", "known_error": "In our tests of r²SCAN on semiconductors and insulators without moments, the bulk modulus was typically 6% from the measured one (167 crystals), and the shear modulus 4%, mostly too high (57)."}, "notes": ["The constants are the independent ones, in Voigt's notation, with x along a and y in the plane of a and b.", "The first three moduli are a polycrystal's, as Hill's means of Reuss's and Voigt's bounds, and they give the sound speeds and the Debye temperature. The hydrostatic bulk modulus is a single crystal's, in the limit of zero pressure. The minimum conductivity is Cahill's estimate of what vibrations alone would carry in the same solid fully disordered, at high temperature, and isn't the crystal's.", "An elastically stable crystal can still have unstable vibrations.", "The remaining notes are on the crystal's structure and ground state.", "The gap in r²SCAN is typically 20 to 30% too narrow, by our tests."], "structure": {"cell": {"a": 14.338, "b": 5.599, "c": 9.679, "beta": 111.99}, "sites": [["Ca", "4a", 0, 0.2361, 0], ["Ca", "4a", 0.1093, 0.2464, 0.6957], ["Si", "4a", 0.0571, 0.1941, 0.3511], ["Si", "4a", 0.2538, 0.0034, 0.061], ["Si", "4a", 0.2552, 0.2904, 0.3159], ["Si", "4a", 0.3549, 0.4977, 0.124], ["Si", "4a", 0.3618, 0.208, 0.866], ["N", "4a", 0.1283, 0.0098, 0.4944], ["N", "4a", 0.1306, 0.3437, 0.271], ["N", "4a", 0.2949, 0.258, 0.1677], ["N", "4a", 0.295, 0.017, 0.4138], ["N", "4a", 0.3027, 0.2476, 0.6737], ["N", "4a", 0.3331, 0.4859, 0.9329], ["N", "4a", 0.4803, 0.4968, 0.7155], ["N", "4a", 0.4861, 0.1395, 0.9275]], "relaxed_in": "r²SCAN", "starting_structure": "a calculated one from the Materials Project"}, "values": {"bulk_modulus_GPa": 175, "shear_modulus_GPa": 97.3, "young_modulus_GPa": 246, "poisson_ratio": 0.27, "elastically_stable": true, "elastic_constants_GPa": {"C11": 328, "C12": 128, "C13": 105, "C22": 321, "C23": 99.8, "C33": 276, "C44": 109, "C55": 107, "C66": 79.0, "C15": 5.5, "C25": -0.9, "C35": -20.0, "C46": -6.0}, "density_g_per_cm3": 3.07, "hydrostatic_bulk_modulus_GPa": 174, "bulk_modulus_bounds_GPa": [174, 177], "shear_modulus_bounds_GPa": [96.1, 98.5], "universal_anisotropy_index": 0.14, "bulk_over_shear_modulus": 1.8, "young_moduli_along_x_y_z_GPa": [259, 257, 225], "linear_compressibilities_along_x_y_z_per_TPa": [1.59, 1.73, 2.42], "longitudinal_sound_speed_km_per_s": 9.98, "transverse_sound_speed_km_per_s": 5.63, "mean_sound_speed_km_per_s": 6.27, "debye_temperature_K": 815, "minimum_lattice_thermal_conductivity_W_per_m_K": 2.3}, "ground_state": {"method": "r²SCAN", "program": "dft", "energy_above_hull_meV_per_atom": 0, "magnetic_order": "none"}, "run_times": {"this_property": ["r²SCAN relaxation in a fixed cell for the elastic constants, 9 runs (30 atoms, 60 k-points): from 22 s (3 steps) to 38 s (6 steps) on 16 vCPUs (AMD EPYC), summing to 4.4 min."]}}